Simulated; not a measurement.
{"film": "amorphous In–Zn oxide (In:Zn = 2:1)", "defect": "one H in an oxygen vacancy", "method": "Plane-wave PAW DFT in VASP 6.6.1, with the potentials In_d, Ga_d_GW, Zn, O and H, at 450 eV, in a periodic amorphous cell of about 72 metal atoms, made self-consistent at the one k-point (¼, ¼, ¼). Each run begins with a rough one in PBEsol, which in a charged cell gives a BRMIX warning, as it starts from neutral atoms. Every run is a single point at a structure that r²SCAN relaxed in our DFT code, in a cell that a learned potential had quenched. A defect's structure is a minimum from a search about one site. It needn't be the lowest there, nor its charge the stable one. The cell has one defect for about 100 O, and a uniform background cancels any charge. Its O are matched to the perfect film's by the least movement, which also names any vacant site, and a distance from the defect is from the nearest of that site and its H. r²SCAN and LAK are meta-GGAs, and HSE06 is a screened hybrid. A quadrupole coupling, as NMR sees it, is C_Q = eQV_zz/h, where V_zz is the largest principal value in size of the electric field gradient at the nucleus, with the atoms at rest and no spin. η is that tensor's asymmetry, from 0 to 1, and near 1 the sign of C_Q means little. Q is 2.85783 for ²H, −25.58 for ¹⁷O, 772 for ¹¹⁵In, 107 for ⁷¹Ga and 122 for ⁶⁷Zn, in mb (Pyykkö, Mol. Phys. 116, 1328, 2018), the last good to 8%. The cores are frozen, so their polarisation is left out. The atoms described are any H, any hydroxyl's O, the nearest metal to any H on metal and, where electrons are trapped, the nearby metal or pair of metals whose spheres gain most s electrons in r²SCAN. Beside an H, those must also match the metals that hold the electrons in our DFT code. If that leaves no O or no metal, the most changed one is added, which is that within 4 Å whose 1s level the defect moves most, up or down. In, Ga and Zn count as bonded to O within 2.65, 2.35 and 2.5 Å, and to H within 2.45, 2.2 and 2.25, and H to O within 1.3.", "film's_making": "The film is modelled by 8 cubic, periodic and stoichiometric cells of 168 atoms, with no surface and no hydrogen of their own. A learned potential cooled each from a melt, at 30 K/ps from 1,900 to 700 K, at no pressure. Most compositions were cooled more slowly, but those like this one then tend to crystallise. r²SCAN relaxed the cells to zero pressure, though a cube keeps a shear stress of about 1 GPa, and aged them: it put a vacancy (neutral, and +2) or a proton at each O, or a hydride beside each metal atom, relaxed, undid that and relaxed again, and kept any form that was over 0.04 eV lower with no O–O or metal–metal bond. A wider search can still find lower ones. A sputtered or ALD film isn't made so, and its structure may differ.", "known_errors": "Against PySCF's r²SCAN with all electrons in 11 small molecules, the gradients at In, Ga and Zn were on average 10 to 12% too small with the usual potentials, and 2 to 4% with semicore ones, which free the next s and p shells. With either they were about 4% too small at O, and 3% too large at H. In four cells of amorphous InGaZnO₄, semicore potentials raised In's by 10%, Ga's by 9% and Zn's by 4%. No value here is corrected for that. In five defects' cells with the usual potentials, a cutoff of 600 eV or four k-points moved an element's in r²SCAN by under 1% on average. No larger cell was tried, and no second code has repeated a film.", "lab_check": "Against seven measured couplings of Zn, Ga and O in crystalline oxides and hydroxides, r²SCAN's median miss was 20%, which misses our bar of 15%, LAK's 20% and HSE06's 18%. r²SCAN's were 20 to 26% too small at three Ga, 43% at the one Zn, and up to 17% too large at three O. With semicore potentials, which we tried afterwards, its median miss was 18%. We found none at In or H, or in a film.", "series": "Quadrupole couplings: single H atoms in oxygen vacancies in amorphous In–Zn oxide (In:Zn = 2:1)", "cell": {"name": "cell 1, site 102", "atoms_with_no_defect": "In48 Zn24 O96", "side_Å": 13.05, "film's_density_g/cm³": 6.48}, "charge": "+1", "hydrogen_is": "H on metal", "metals_about_the_vacant_site_in_the_perfect_film": "In3", "atoms_within_4_Å_of_the_defect_or_described_below,_by_their_numbers_in_this_cell,_xyz_in_Å": "the vacant site: -0.03 -0.13 0.01; H 167: 0.00 0.00 0.00; In 22: 0.01 0.25 -1.79; In 35: -0.25 0.55 2.03; O 123: 1.37 -0.73 2.29; O 155: -0.86 2.38 1.15; O 108: -2.00 -0.73 -1.95; O 136: 1.64 1.84 -1.44; O 113: 2.94 -0.87 -0.79; O 103: -2.16 -0.23 2.44; O 121: -2.08 -2.59 0.81; O 104: -1.12 1.91 -2.63; In 6: 1.48 3.10 0.42; In 28: -3.29 -1.40 -0.31; O 73: 2.56 1.82 1.65; In 12: 2.96 -1.63 1.21; O 127: -3.51 0.70 -0.11; O 117: 0.92 -0.60 -3.41; Zn 58: -2.64 2.55 0.34; Zn 61: 3.39 0.98 -1.28; Zn 52: -1.85 -2.25 2.71", "about_this_form": ["The film doesn't go back once this defect is undone, so its changes include a lasting rearrangement."], "nuclei": [{"nucleus": "²H of atom 167", "is": "an H on metal", "neighbours_(and_how_many_O_each_metal_has)": "In at 1.81 Å (4 O), In at 2.12 Å (4 O); nearest O at 2.76 and 2.78 Å", "C_Q_MHz": {"r²SCAN": 0.065, "LAK": 0.068, "HSE06": 0.067}, "η": {"r²SCAN": 0.04, "LAK": 0.03, "HSE06": 0.04}}, {"nucleus": "¹⁷O of atom 155", "is": "the most changed O within 4 Å", "neighbours_(and_how_many_O_each_metal_has)": "Zn at 1.96 Å (4 O), In at 2.12 Å (4 O), In at 2.19 Å (6 O), In at 2.56 Å (6 O)", "from_the_defect_Å": 2.78, "in_the_perfect_film": "Zn at 1.94 Å (4 O), In at 2.15 Å (6 O), In at 2.19 Å (6 O), In at 2.42 Å (6 O)", "moved_from_there_Å": 0.15, "in_the_perfect_film_in_r²SCAN": {"C_Q_MHz": -2.92, "η": 0.66}, "C_Q_MHz": {"r²SCAN": -2.9, "LAK": -2.75, "HSE06": -3.05}, "η": {"r²SCAN": 0.21, "LAK": 0.19, "HSE06": 0.24}}, {"nucleus": "¹¹⁵In of atom 22", "is": "the nearest metal to an H on metal", "neighbours": "O at 2.04, 2.18, 2.24 and 2.30 Å; H at 1.81 Å; nearest metal In at 3.31 Å", "from_the_defect_Å": 1.81, "in_the_perfect_film": "O at 2.05, 2.06, 2.16, 2.20 and 2.28 Å; nearest metal In at 3.18 Å", "moved_from_there_Å": 0.23, "in_the_perfect_film_in_r²SCAN": {"C_Q_MHz": -224, "η": 0.18}, "C_Q_MHz": {"r²SCAN": -290, "LAK": -286, "HSE06": -304}, "η": {"r²SCAN": 0.21, "LAK": 0.21, "HSE06": 0.22}}], "other_atoms_within_4_Å": {"columns": "the atom (and its neighbours), its distance from the defect in Å, C_Q in MHz in the perfect film in r²SCAN, the same here in r²SCAN, LAK and HSE06, and η here in r²SCAN", "rows": ["In 35 (4 O and 1 H, was 6 O) 2.12 192 -213 -212 -226 0.82", "O 123 (In3) 2.74 4.98 5.34 4.89 5.67 0.70", "O 108 (In4) 2.85 -1.48 2.83 2.63 3.02 0.52", "O 136 (In3Zn) 2.85 -2.33 -2.74 -2.63 -2.92 0.25", "O 113 (In2Zn) 3.16 4.99 4.66 4.42 4.85 0.76", "O 103 (In2Zn2, was In3Zn2) 3.24 1.96 -2.66 -2.53 -2.90 0.55", "O 121 (In2Zn) 3.29 4.65 5.06 4.64 5.33 0.52", "O 104 (In4) 3.44 -1.96 -2.36 -2.22 -2.56 0.72", "In 6 (6 O) 3.46 -327 -252 -251 -267 0.20", "In 28 (5 O) 3.51 -253 -190 -188 -202 0.44", "O 73 (In3) 3.55 -4.19 -4.71 -4.46 -4.97 0.93", "In 12 (5 O) 3.55 -183 173 171 185 0.92", "O 127 (In3Zn) 3.58 3.01 4.88 4.52 5.17 0.54", "O 117 (In2Zn) 3.58 5.19 5.21 4.83 5.51 0.43", "Zn 58 (4 O) 3.68 -19.2 20.9 21.3 -21.7 0.99", "Zn 61 (4 O) 3.75 25.5 18.6 18.8 18.7 0.78", "Zn 52 (4 O, was 5 O) 3.89 10.0 13.0 13.4 13.3 0.35"]}, "run_times": ["r²SCAN ground state, with core levels and field gradients, in VASP, 2 runs (168 atoms): 668 to 677 s each on 16 vCPUs (AMD EPYC, Intel Xeon).", "LAK ground state, with core levels and field gradients, in VASP (168 atoms): 554 s on 16 vCPUs (Intel Xeon).", "HSE06 ground state, with core levels and field gradients, in VASP (168 atoms): 3,195 s on 16 vCPUs (AMD EPYC)."]}